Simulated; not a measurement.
{"formula": "Na2AgCuCl5", "space_group": "Cmc2_1", "property": "relaxed structure and formation energy", "method": {"name": "r²SCAN+U (U = 3 eV on Cu)", "program": "dft", "known_error": "On oxides, oxysalts and halides of mono- and divalent Cu in our tests, each left out of the fit of its elements' energies, it missed measured formation enthalpies by 0.02 eV per atom on average. Its competing phases and elements may have used any of our builds. Put on one zero, their energies agreed within 0.13 meV per atom in nine of ten, but about one magnetic run in fifty ended in another state."}, "notes": ["DFT took every step of the relaxation. No distortion of lower symmetry was looked for, except any that an order of spins or orbitals brings, so the crystal may be unstable against one.", "The hull is built from a list of measured and predicted phases of these elements, in the same method. Most of those were relaxed by a learned potential and then loosely by DFT, which in a few left the potential's cell as it was.", "The energies of the metals with a U, and of O₂, F₂ and Cl₂, each have a shift that is fitted to measured formation enthalpies.", "The states at the Fermi level are averaged over about 0.1 eV.", "A label such as Na1 counts that element's sites, in the structure's order.", "The formation energy is relative to bcc Na, fcc Ag, Cu's fitted energy and Cl₂'s fitted energy.", "Our list of phases has no other structure of this formula, so none was compared.", "r²SCAN+U can choose the wrong magnetic order, or give one to a crystal that really has none."], "caution": "Some of these results are doubtful; see the notes after them.", "values": {"formation_energy_eV_per_atom": -1.24, "energy_above_hull_meV_per_atom": 77, "band_gap_eV": 0.0, "states_at_fermi_level_per_eV_per_atom": 0.38, "unenhanced_sommerfeld_coefficient_mJ_per_K2_per_mol_of_atoms": 0.89, "density_g_per_cm3": 3.14, "volume_Å3_per_atom": 23.22, "magnetic_order": "ferromagnetic", "kind_of_order_is_decided_in_this_method": false, "net_moment_μB_per_formula_unit": 1.0, "dimensions_of_bonding": 3, "is_polar": true, "nearest_neighbours_Å": {"Cu–Cl": 2.24, "Ag–Cl": 2.59, "Na–Cl": 2.71}, "neighbours": {"Na1": "5 Cl (2 at 2.71, 1 at 2.78 and 2 at 2.83 Å) [NaCl₅ square pyramid]", "Na2": "7 Cl at 2.84 to 3.24 Å [1 more Cl at 3.77 Å]", "Ag": "6 Cl at 2.59 to 3.06 Å [AgCl₆ octahedron, uneven bonds, angles 76 to 101°]", "Cu": "4 Cl (1 at 2.24, 1 at 2.25 and 2 at 2.30 Å) [CuCl₄ tetrahedron, angles 103 to 126°]", "Cl1": "2 Cu at 2.30 Å (114° apart), 1 Na at 2.78 Å and 1 Ag at 3.06 Å", "Cl2": "2 Ag at 2.59 Å (96° apart) and 2 Na at 2.95 Å", "Cl3": "1 Cu at 2.24 Å, 2 Ag at 2.66 Å and 1 Na at 3.24 Å", "Cl4": "4 Na (2 at 2.71 and 2 at 2.84 Å) and 1 Ag at 2.74 Å", "Cl5": "1 Cu at 2.25 Å and 4 Na (2 at 2.83 and 2 at 3.05 Å)"}, "shortest_distances_of_other_pairs_Å": {"Ag–Cu": 3.62, "Na–Ag": 3.76, "Na–Na": 3.8, "Na–Cu": 3.81, "Ag–Ag": 3.85, "Cu–Cu": 3.85}, "lowest_mixture_of_other_formulas": [{"formula": "NaCl", "space_group": "Fm-3m", "share_of_atoms": 0.444, "formation_energy_eV_per_atom": -2.086, "structure_is_from": "the Materials Project"}, {"formula": "CuCl2", "space_group": "C2/m", "share_of_atoms": 0.333, "formation_energy_eV_per_atom": -0.75, "structure_is_from": "the Materials Project"}, {"formula": "AgCl", "space_group": "Fm-3m", "share_of_atoms": 0.222, "formation_energy_eV_per_atom": -0.63, "structure_is_from": "the Materials Project"}], "energy_above_that_mixture_meV_per_atom": 77, "lower_form_from_a_second_start": {"space_group": "Cmc2_1", "cell": {"a": 3.9, "b": 15.706, "c": 12.946}, "sites": [["Na", "4a", 0, 0.0942, 0], ["Na", "4a", 0, 0.1508, 0.3691], ["Ag", "4a", 0, 0.2196, 0.6371], ["Cu", "4a", 0, 0.4709, 0.2324], ["Cl", "4a", 0, 0.0475, 0.6282], ["Cl", "4a", 0, 0.2656, 0.9923], ["Cl", "4a", 0, 0.326, 0.277], ["Cl", "4a", 0, 0.3816, 0.6878], ["Cl", "4a", 0, 0.5094, 0.4037]]}}, "structure": {"cell": {"a": 3.847, "b": 17.951, "c": 12.105}, "sites": [["Na", "4a", 0, 0.0776, 0], ["Na", "4a", 0, 0.1255, 0.3057], ["Ag", "4a", 0, 0.2165, 0.5857], ["Cu", "4a", 0, 0.4247, 0.2284], ["Cl", "4a", 0, 0.0488, 0.6324], ["Cl", "4a", 0, 0.2916, 0.9435], ["Cl", "4a", 0, 0.2998, 0.2357], ["Cl", "4a", 0, 0.3658, 0.6341], ["Cl", "4a", 0, 0.5017, 0.3747]], "relaxed_in": "r²SCAN+U (U = 3 eV on Cu)", "before_relaxation": {"source": "a calculated one from the Alexandria database", "space_group": "Cmc2_1", "cell": {"a": 3.848, "b": 18.632, "c": 12.227}, "sites": [["Na", "4a", 0, 0.0814, 0], ["Na", "4a", 0, 0.1196, 0.3087], ["Ag", "4a", 0, 0.218, 0.5845], ["Cu", "4a", 0, 0.4271, 0.2202], ["Cl", "4a", 0, 0.0424, 0.6298], ["Cl", "4a", 0, 0.2942, 0.9417], ["Cl", "4a", 0, 0.3065, 0.231], ["Cl", "4a", 0, 0.3625, 0.636], ["Cl", "4a", 0, 0.4968, 0.3743]]}}, "notes_on_the_results": {"notes": ["A second start reached a lower form with another magnetic state, so the kind of order isn't decided.", "Through its 5 Cl, Na1 shares edges with 4 Na, and corners with 4 Na (Na–Cl–Na 154 to 160°), 3 Ag and 4 Cu. Through its 7 Cl, Na2 shares faces with 2 Na, edges with 2 Na and 3 Ag, and corners with 4 Na, 2 Ag and 3 Cu. Through its 6 Cl, Ag shares edges with 3 Na, 2 Ag and 2 Cu, and corners with 5 Na. Through its 4 Cl, Cu shares edges with 2 Ag, and corners with 7 Na and 2 Cu (Cu–Cl–Cu 114°).", "Started from a learned potential's guess instead, DFT relaxes the crystal into another form, with space group Cmc2_1 and 22.03 Å³ per atom, which is 29 meV per atom lower, and which the energy above the hull doesn't count. That form is antiferromagnetic, with moments of up to 0.52 μB within atomic spheres.", "Neighbours in that form: Na1 has 6 Cl at 2.69 to 3.14 Å [2 more Cl at 3.70 Å]. Na2 has 7 Cl at 2.84 to 3.09 Å. Ag has 6 Cl at 2.63 to 2.76 Å [AgCl₆ octahedron, angles 77 to 95°]. Cu has 5 Cl (1 at 2.30, 1 at 2.35 and 3 at 2.39 Å) [CuCl₅ trigonal bipyramid]. Cl1 has 2 Cu at 2.39 Å (109° apart), 1 Ag at 2.70 Å and 1 Na at 2.78 Å. Cl2 has 3 Na (1 at 2.69 and 2 at 2.84 Å) and 2 Ag at 2.71 Å. Cl3 has 1 Cu at 2.35 Å, 2 Ag at 2.76 Å and 1 Na at 3.00 Å. Cl4 has 1 Cu at 2.39 Å, 1 Ag at 2.63 Å (Cu–Cl–Ag 180°) and 4 Na (2 at 3.09 and 2 at 3.14 Å). Cl5 has 1 Cu at 2.30 Å and 4 Na (2 at 2.83 and 2 at 2.99 Å). The shortest Na–Ag distance is 3.63 Å, Ag–Cu 3.78 Å, Na–Cu 3.86 Å, Na–Na 3.90 Å, Ag–Ag 3.90 Å and Cu–Cu 3.90 Å.", "The other values and the later notes are of the crystal, and not of that form.", "The magnetic order is undecided, since the lowest states are too close to rank with confidence.", "Occupations of the d shells' natural orbitals, out of 1 for each spin, with U = 3 eV on Cu: Cu, majority 1.00 × 4, 0.99 and minority 1.00 × 2, 0.99 × 2, 0.65.", "The electrons with a U may settle in several states, and this is the lowest that a search found in this cell.", "The crystal comes out as a metal with its U, which suits insulators: a U favours moments, and an order of charges or orbitals that would open a gap can be missed."]}, "run_times": {"relaxation_and_ground_state": ["The learned potential PET-MAD, first guess at the structure, which DFT may not use (18 atoms): 20 s on 4 vCPUs (AMD EPYC).", "r²SCAN+U single point, 13 runs: from 25 s (18 atoms, 20 k-points, spin-polarised) to 75 s (18 atoms, 20 k-points, spin-polarised, light settings) on 4 vCPUs, summing to 9.8 min.", "r²SCAN+U single point, 31 runs (spin-polarised): from 17 s (18 atoms, 40 k-points, light settings) to 98 s (36 atoms, 40 k-points, light settings) on 16 vCPUs, summing to 25 min.", "r²SCAN+U search for the lowest filling of the orbitals, 4 runs (spin-polarised, light settings): from 59 s to 12 min (both of those: 18 atoms, 10 k-points) on 4 vCPUs (Intel Xeon), summing to 17 min.", "r²SCAN+U relaxation, 3 runs (18 atoms, spin-polarised): from 29 s (120 k-points, 3 steps) to 1.9 min (120 k-points, 6 steps) on 16 vCPUs, summing to 3.2 min.", "r²SCAN+U single point with band energies, 2 runs (18 atoms, 240 k-points, spin-polarised): 77 s (bands at 8 k-points) and 3.2 min (bands at 118 k-points) on 16 vCPUs (Intel Xeon).", "Together these used 11 vCPU-hours."]}}